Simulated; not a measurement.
{"formula": "CsCl", "space_group": "Pm-3m", "property": "an insulator's quasiparticle gap, as photoemission measures it", "method": {"name": "G₀W₀, starting from the crystal as relaxed in r²SCAN+rVV10", "program": "dft", "settings": {"start": "PBE"}, "as_run": ["G₀W₀ from PBE, by the DFT code, on the structure that r²SCAN+rVV10 relaxed in the DFT code, with the screening's full dependence on frequency and without spin–orbit coupling or phonons."], "by_quantity": ["band gap, least direct gap: G₀W₀ from PBE"], "in_general": "One step of many-body perturbation theory corrects a starting functional's band edges for screened exchange and correlation. Excitons, phonons and spin–orbit coupling, which usually lower absorption edges, are left out. Started from r²SCAN it averaged 0.1 eV above 24 simple solids' measured gaps, and started from HSE06 0.3, scattering by 0.2. From r²SCAN, shallow filled d levels left gaps too narrow, by 1.4 eV in CuCl and 0.5 in ZnO, probably partly because our basis is incomplete. The DFT code calculates the quasiparticle levels. Our own scripts extrapolate them in plane waves and k-points, interpolate the corrections onto the crystal's denser bands, and for heavy atoms may estimate spin–orbit coupling from its effect in r²SCAN.", "caveats": ["One step of GW depends on its start. From PBE it usually leaves gaps too narrow, most with shallow filled d levels, or where it more than doubles PBE's gap."]}, "notes": ["G₀W₀ from PBE, by the DFT code, on the structure that r²SCAN+rVV10 relaxed in the DFT code, with the screening's full dependence on frequency and without spin–orbit coupling or phonons."], "structure": {"cell": {"a": 4.085}, "sites": [["Cs", "1a", 0, 0, 0], ["Cl", "1b", 0.5, 0.5, 0.5]], "relaxed_in": "r²SCAN+rVV10", "starting_structure": "a measured one from the Crystallography Open Database"}, "values": {"band_gap_by_G₀W₀_from_PBE_in_eV": 8.03, "least_direct_gap_by_G₀W₀_from_PBE_in_eV": 8.03, "excess_of_the_least_direct_gap_over_the_band_gap_by_G₀W₀_from_PBE_in_eV": 0}, "notes_on_the_results": {"notes": ["Band gap by G₀W₀: 8.03 eV, direct, at Γ.", "In PBE, G₀W₀'s two edge states lie 5.40 eV apart. With bare exact exchange in place of PBE's exchange and correlation they would lie 13.8 eV apart, so screening takes back 5.8 eV. The quasiparticles' weights Z are 0.79 at the top and 0.86 at the bottom.", "Convergence: 128 k-points, with the screening and the empty bands cut off at 100 eV, give an unconverged 7.69 eV. Extrapolating the mesh, from 32 and 128 points, changes that by 0.00 eV. Extrapolating the basis, by runs with harder PAW files and cutoffs of up to 600 eV on a coarser mesh, changes it by +0.33 eV. The numerical error is about ±0.06 eV, mostly from the basis.", "Spin–orbit coupling narrows r²SCAN's gap by 0.07 eV."], "on_the_method": {"caveats": ["The numerical error is about ±0.06 eV, mostly from the basis."], "uncertainty_of_the_calculation": {"band gap": "0.06 eV"}}}, "run_times": {"this_calculation": ["G₀W₀@PBE quasiparticle energies with their ground state, 5 runs (2 atoms): from 3 s (2×2×2 k-mesh, 163 bands, 100 eV screening cutoff) to 2.0 min (2×2×2 k-mesh, 1,246 bands, 400 eV screening cutoff) on 4 vCPUs (AMD EPYC), summing to 3.1 min.", "G₀W₀@PBE quasiparticle energies with their ground state (2 atoms, 2×2×2 k-mesh, 2,283 bands, 600 eV screening cutoff): 5.0 min on 16 vCPUs (Intel Xeon).", "r²SCAN+rVV10 single point with band energies (2 atoms, 128 k-points, bands at 10 k-points): 2 s on 4 vCPUs (Intel Xeon).", "r²SCAN single point, 2 runs (2 atoms): 3 s (128 k-points) and 4 s (9×9×9 k-mesh) on 4 vCPUs (Intel Xeon).", "r²SCAN single point with band energies, 2 runs (2 atoms, 128 k-points): 1 s (bands at 2 k-points) and 2 s (bands at 48 k-points) on 4 vCPUs (Intel Xeon).", "r²SCAN+SOC single point with band energies (2 atoms, 128 k-points, with a search for the band edges over many further k-points): 14 s on 4 vCPUs (Intel Xeon).", "Together these used 94 vCPU-minutes."]}}